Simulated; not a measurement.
{"formula": "Fr2TlScBr6", "space_group": "Fm-3m", "property": "relaxed structure and formation energy", "method": {"name": "r²SCAN+rVV10", "program": "our DFT code", "known_error": "On compounds with a large volume per atom in our tests, it missed measured formation enthalpies by 0.06 eV per atom and volumes by 1.7% on average."}, "notes": ["A learned potential took the relaxation's first steps, and DFT finished it. No distortion of lower symmetry was looked for, except any that an order of spins or orbitals brings, so the crystal may be unstable against one.", "The values with spin–orbit coupling rest on a further run, with no atom moved. All the others leave it out. In our tests on six compounds, our DFT code and VASP differed by 0.01 eV per atom on average in the coupling's effect on the formation energy.", "The hull is built from a list of measured and predicted phases of these elements, in the same method. Most of those were relaxed by a learned potential and then loosely by DFT, which in a few left the potential's cell as it was.", "Our list of phases has no other structure of this formula, so none was compared.", "Nearly all the compounds of Fr from which the hull is built are copies of like elements' compounds, so a missing competing phase is likelier than usual.", "Francium has no stable isotope, so this crystal is radioactive.", "The gap of a halide in r²SCAN+rVV10 is typically 25 to 35% too narrow, by our tests."], "values": {"formation_energy_eV_per_atom": -1.809, "energy_above_hull_meV_per_atom": 22, "band_gap_eV": 3.19, "gap_is_direct": true, "least_direct_gap_eV": 3.19, "density_g_per_cm3": 5.12, "volume_Å3_per_atom": 38.08, "magnetic_order": "none", "formation_energy_with_spin_orbit_eV_per_atom": -1.789, "band_gap_with_spin_orbit_eV": 3.11, "least_direct_gap_with_spin_orbit_eV": 3.11, "dimensions_of_bonding": 3, "is_polar": false, "nearest_neighbours_Å": {"Sc–Br": 2.64, "Tl–Br": 3.12, "Fr–Br": 4.07}, "neighbours": {"Fr": "12 Br at 4.07 Å [FrBr₁₂ cuboctahedron]", "Tl": "6 Br at 3.12 Å [TlBr₆ octahedron]", "Sc": "6 Br at 2.64 Å [ScBr₆ octahedron]", "Br": "1 Sc at 2.64 Å, 1 Tl at 3.12 Å (Sc–Br–Tl 180°) and 4 Fr at 4.07 Å"}, "lowest_mixture_of_other_formulas": [{"formula": "Fr3Sc2Br9", "space_group": "P6_3/mmc", "share_of_atoms": 0.7, "formation_energy_eV_per_atom": -2.058, "structure_is_by_analogy": true}, {"formula": "TlBr", "space_group": "Pm-3m", "share_of_atoms": 0.2, "formation_energy_eV_per_atom": -0.954, "structure_is_from": "the Materials Project"}, {"formula": "FrBr", "space_group": "Pm-3m", "share_of_atoms": 0.1, "formation_energy_eV_per_atom": -1.992, "structure_is_by_analogy": true}], "energy_above_that_mixture_meV_per_atom": 22}, "structure": {"cell": {"a": 11.506}, "sites": [["Fr", "8c", 0.25, 0.25, 0.25], ["Tl", "4a", 0, 0, 0], ["Sc", "4b", 0.5, 0.5, 0.5], ["Br", "24e", 0.2709, 0, 0]], "relaxed_in": "r²SCAN+rVV10", "before_relaxation": {"source": "a guess, made by putting other elements into another crystal's structure, with its cell estimated from like compounds, by learned potentials and a fit to DFT's volumes", "space_group": "Fm-3m", "cell": {"a": 11.721}, "sites": [["Fr", "8c", 0.25, 0.25, 0.25], ["Tl", "4a", 0, 0, 0], ["Sc", "4b", 0.5, 0.5, 0.5], ["Br", "24e", 0.2715, 0, 0]]}}, "notes_on_the_results": {"notes": ["Through its 6 Br, Tl shares corners with 6 Sc. Through its 6 Br, Sc shares corners with 6 Tl. That count leaves out Fr.", "The formation energy is relative to bcc Fr (a calculated form, as the solid has never been made), hcp Tl, hcp Sc (ferromagnetic in r²SCAN+rVV10, unlike the real metal; the moments lower that metal by about 40 meV per Sc atom) and solid Br₂.", "The relaxed crystal is itself among the listed phases, one built by analogy with a form of Cs₂TlScBr₆.", "No moments survive from a start with parallel spins.", "The band gap is direct, at L."]}, "run_times": {"relaxation_and_ground_state": ["The learned potential PET-MAD, first guess at the structure, which DFT may not use (10 atoms): 12 s on 4 vCPUs (AMD EPYC).", "Our DFT code, r²SCAN+rVV10 single point, 2 runs (10 atoms): 11 s (16 k-points) and 25 s (3×3×3 k-mesh, spin-polarised) on 4 vCPUs (AMD EPYC).", "Our DFT code, r²SCAN+rVV10 relaxation (10 atoms, 3×3×3 k-mesh, 6 steps): 2.3 min on 4 vCPUs (Intel Xeon).", "Our DFT code, r²SCAN+rVV10 relaxation (10 atoms, 5×5×5 k-mesh, 2 steps): 7 s on 16 vCPUs (AMD EPYC).", "Our DFT code, r²SCAN+rVV10 single point with band energies, 2 runs (10 atoms, 3×3×3 k-mesh): 14 s (bands at 22 k-points) and 28 s (bands at 21 k-points) on 4 vCPUs (AMD EPYC).", "Our DFT code, r²SCAN+rVV10+SOC single point with band energies (10 atoms, 16 k-points, bands at 8 k-points): 37 s on 16 vCPUs (Intel Xeon).", "Together these used 27 vCPU-minutes."]}}